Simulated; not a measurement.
{"formula": "Ba7Au4P", "space_group": "Cm", "property": "plasma frequency and Fermi velocity", "method": {"name": "r²SCAN", "program": "The DFT code and BoltzTraP2 26.3.1", "known_error": "In our tests on 28 metals, its plasma frequencies missed the measured ones by 13% in the median and were mostly too high, most of all in the magnets Fe and FeSn, at 1.7 and 2.6 times the measured."}, "notes": ["BoltzTraP2 interpolated the bands from 348 irreducible k-points. The sums over the Fermi surface are at 300 K, without spin–orbit coupling. The plasma frequency is Drude's, unscreened. All electrons are taken to have one mean free path λ, which isn't calculated. Correlations that make electrons heavier are left out."], "structure": {"cell": {"a": 15.53, "b": 4.587, "c": 14.08, "beta": 105.65}, "sites": [["Ba", "2a", 0, 0, 0], ["Ba", "2a", 0.0742, 0, 0.5616], ["Ba", "2a", 0.2951, 0, 0.4132], ["Ba", "2a", 0.3814, 0, 0.724], ["Ba", "2a", 0.5507, 0, 0.2813], ["Ba", "2a", 0.6907, 0, 0.8182], ["Ba", "2a", 0.7682, 0, 0.1313], ["Au", "2a", 0.037, 0, 0.7793], ["Au", "2a", 0.3361, 0, 0.9543], ["Au", "2a", 0.7317, 0, 0.5803], ["Au", "2a", 0.9209, 0, 0.348], ["P", "2a", 0.1535, 0, 0.1999]], "relaxed_in": "r²SCAN", "starting_structure": "a calculated one from the Alexandria database"}, "values": {"plasma_frequency_eV": 1.46, "rms_fermi_velocity_1e5_m_per_s": 2.05, "resistivity_times_mean_free_path_1e-16_ohm_m2": 50.5, "lowest_plasma_frequency_eV": 1.05, "highest_plasma_frequency_eV": 1.64, "resistivity_times_mean_free_path_along_best_axis_1e-16_ohm_m2": 40.7, "resistivity_times_mean_free_path_along_worst_axis_1e-16_ohm_m2": 86.4}, "ground_state": {"method": "r²SCAN", "program": "dft", "energy_above_hull_meV_per_atom": 44, "magnetic_order": "none"}, "notes_on_the_results": {"notes": ["The plasma frequency is 1.64 eV at 17° from c, 1.61 at 17° from the normal to the bc plane and 1.05 along b, with a root mean square of 1.46. On their own k-mesh, these sums have 0.78 states per eV and atom at the Fermi level.", "The resistivity times λ is 40.7 × 10⁻¹⁶ Ω m² at 3° from a, 43.0 at 3° from the normal to the ab plane and 86.4 along b, with a harmonic mean of 50.5."]}, "run_times": {"this_property": ["r²SCAN single point with band energies, 5 runs (12 atoms, 120 k-points): from 27 s (bands at 50 k-points) to 70 s (bands at 320 k-points) on 16 vCPUs (AMD EPYC), summing to 4.5 min.", "BoltzTraP2, band interpolation and Boltzmann transport, 3 runs (12 atoms, 7 bands): from 2 s (50 irreducible k-points) to 2 s (348 irreducible k-points) on 4 vCPUs (AMD EPYC), summing to 6 s.", "Together these used 72 vCPU-minutes."]}}